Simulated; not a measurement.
{"formula": "Rh2IrPt2", "space_group": "Immm", "property": "optical response and colour of a metal", "method": {"name": "r²SCAN", "program": "dft", "known_error": "In our tests on 21 metals, its reflectance near 633 nm missed the measured one by 4 percentage points in the median, but by 19 to 28 in copper, TiN and AuAl₂, and in an earlier test by 38 in VN."}, "notes": ["The spectrum is that of independent particles, without local fields or spin–orbit coupling. The free electrons' damping isn't calculated, but taken as 0.1 eV. The transitions between bands are smeared by 0.1 eV, and their lifetimes, which would smooth peaks and dips, are left out.", "A reflectance is a flat surface's at normal incidence, and the colour is that of its mirror reflection in daylight. They and ε are means over polarisations. The film is free-standing and has that mean ε, and the sunlight is AM1.5G. The sphere is far smaller than the wavelength, and a value for a range is a mean over photon energy.", "The lowest plasmon is taken as the first energy at which ε₁ rises through zero with an ε₂ under 2, or under 5 if that zero is sharp."], "structure": {"cell": {"a": 2.726, "b": 3.858, "c": 13.72}, "sites": [["Rh", "4i", 0, 0, 0.4039], ["Ir", "2a", 0, 0, 0], ["Pt", "4i", 0, 0, 0.1976]], "relaxed_in": "r²SCAN", "starting_structure": "a calculated one from the Alexandria database"}, "values": {"unscreened_plasma_energy_of_free_electrons_eV": 7.43, "least_unscreened_plasma_energy_over_polarisations_eV": 6.79, "polarisation_of_plasmon_and_onset": "along c", "lowest_plasmon_eV": null, "interband_onset_eV": null, "reflectance_percent": {"450 nm": 77, "550 nm": 80, "633 nm": 81, "650 nm": 81}, "permittivity_at_633_nm": {"ε1": -32, "ε2": 29}, "interband_ε2": {"0.5 eV": 296, "0.75 eV": 126, "1 eV": 70, "1.25 eV": 49, "1.5 eV": 39, "2 eV": 28, "3 eV": 13, "5 eV": 4.1}, "plasmonic_quality_−ε1/ε2_at_633_nm": 1.1, "colour_CIELAB": {"L*": 92, "a*": 0, "b*": 2, "C*": 2}, "sunlight_absorbed_by_an_opaque_piece_percent": 17, "daylight_through_a_10_nm_film_percent": 11, "width_of_hyperbolic_range_eV": 0.0, "absorption_of_a_small_sphere_in_water_um2_per_um3": {"400 to 700 nm": 7.4, "700 to 1350 nm": 1.4}, "mean_interband_ε2_from_800_to_2500_nm": 100}, "ground_state": {"method": "r²SCAN", "program": "dft", "energy_above_hull_meV_per_atom": 18, "magnetic_order": "none"}, "notes_on_the_results": {"notes": ["The free electrons' plasma energy is 7.43 eV (7.7 along a, 6.8 along b and 7.7 along c). The plasmon is given for light polarised along c, where the crystal conducts best. That polarisation's ε₁ first rises through zero at 8.24 eV, but with an ε₂ of 2.9 that is too damped to count as a plasmon. With such a loss a zero counts only if its width is under a fifth of its energy, and this one's width is more than that energy. That polarisation has no plasmon up to 24 eV.", "For light polarised along c, the ε₂ of the transitions between bands is already over 1 at 0.3 eV, the lowest energy that is looked at, so no onset is given.", "The absorption of a small sphere of it in water has no strong, clear peak between 0.5 and 5 eV, but rises to 101 μm² per μm³ by 5 eV. The sphere's plasmon needs ε₁ near −3.5 and a small ε₂."]}, "run_times": {"this_property": ["r²SCAN single point with independent-particle optics (5 atoms, 972 k-points, 486-point k-mesh for the optics, 94 bands, k·p interpolation between the k-points): 99 s on 4 vCPUs (AMD EPYC)."]}}